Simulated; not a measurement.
{"formula": "MoGa4", "space_group": "Im-3m", "property": "surface energy and work function", "of": {"face": "(1 1 0)", "terminations": ["2 Ga, with MoGa2 at 2.06 Å beneath it as cut", "MoGa2, with 2 Ga at 2.06 Å beneath it as cut"]}, "method": {"name": "r²SCAN on a slab", "program": "dft", "known_error": "In our r²SCAN tests, work functions were 0.2 eV too low on average and up to 0.7 (37 faces of 16 crystals), and five elements' mean surface energies within 21% of measurement; compounds' are untested."}, "notes": ["The surface stress is rough: in our test on one face of a metal, it went from 0.8 to 1.9 N/m with the mesh and the thickness.", "The cut breaks 16.6 Ga–Ga (2.92 Å) and 8.3 Mo–Ga (2.53 Å) bonds per nm², for the two new faces together.", "The slab's two sides differ, so its energy and stress are their means, and any pair of numbers is in the order of the terminations.", "The slab is bare and stoichiometric. A learned potential (PET-OMat) chose its cut and starting positions, from which r²SCAN relaxed it, with its middle held. A reconstruction may have been missed, and no other thickness was tried."], "caution": "The crystal's structure or ground state is in some doubt; see the notes after the results.", "values": {"mean_surface_energy_J_per_m2": 1.5, "work_function_eV": [3.42, 4.11], "mean_tensile_surface_stress_averaged_over_directions_N_per_m": -0.1, "outer_atoms_move_out_from_slab_middle_A": [{"Ga": -0.24}, {"Mo": -0.05, "Ga": -0.11}]}, "structure": {"cell": {"a": 5.835}, "sites": [["Mo", "2a", 0, 0, 0], ["Ga", "8c", 0.25, 0.25, 0.25]], "relaxed_in": "r²SCAN", "starting_structure": "a calculated one, made by putting other elements into a structure from the Materials Project or the Crystallography Open Database and relaxing it with the learned potential PET-OMat", "slab": {"atoms": 20, "thickness_A": 16.5, "surface_cell": {"a": 5.05, "b": 5.05, "gamma": 109.5}}}, "ground_state": {"method": "r²SCAN", "program": "dft", "energy_above_hull_meV_per_atom": 0, "magnetic_order": "none"}, "notes_on_the_results": {"notes": ["Another cut of this face gives 1.3 J/m².", "The remaining notes are on the crystal's structure and ground state.", "Learned potentials relaxed some other structures of this formula and put them higher, and DFT didn't calculate them, so one may still be lower.", "The ground state's bands, in r²SCAN, touch or overlap only slightly, and that functional can close a real gap."]}, "run_times": {"this_property": ["The learned potential PET-OMat, first guess at the structure, which DFT may not use (5 atoms): 13 s on 4 vCPUs (AMD EPYC).", "The learned potential PET-OMat, screening and relaxations of candidate slabs, 3 runs (at most 112 atoms): from 46 s (1 face) to 3.2 min (7 faces) on 16 vCPUs (AMD EPYC), summing to 5.1 min.", "r²SCAN relaxation in a fixed cell, 5 runs (cell with vacuum): from 23 s (20 atoms, 64 k-points, 4 steps) to 4.8 min (60 atoms, 20 k-points, 9 steps) on 16 vCPUs, summing to 8.6 min.", "r²SCAN single point, 8 runs: from 16 s (20 atoms, 121 k-points, cell with vacuum) to 3.2 min (60 atoms, 42 k-points, cell with vacuum) on 16 vCPUs, summing to 7.8 min.", "r²SCAN single point (5 atoms, 1,936 k-points): 44 s on 4 vCPUs (Intel Xeon).", "Together these used 5.8 vCPU-hours.", "These runs were for 5 cuts of its faces together."]}}